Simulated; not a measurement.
{"subject": "Segregation of S in place of Si to the coincidence interface of tetragonal MoSi2(110) with β-Si3N4(0001)", "series": ["Guests in place of Si at the coincidence interface of tetragonal MoSi2(110) with β-Si3N4(0001), in which the guest changes", "S in place of Si at the interfaces of MoSi2 (C11b), in which the other material or the faces that meet changes"], "method": "Plane-wave PAW r²SCAN, at a cutoff of 510 eV, with no spin–orbit coupling, zero-point energy or entropy. The periodic cell has 110 sites and one guest for every 0.53 nm² of the interface, 7.8 Å from its images. Its size is fixed, and its second interface, whose atoms are held, is 13.6 Å away across the MoSi2. The learned potential PET-MAD proposed forms at the interface from 61 starts. r²SCAN relaxed 7 of those forms, mostly the likeliest to be lowest. The perfect crystal, in a cell of 81 sites, was searched likewise. Throughout, the perfect crystal included, the guest replaces one Si atom. It may prefer another sort of site, which isn't compared here. A guest beside a vacancy wasn't tried, and a large one may lie lower there. Nor was it tried on the sites of the Si3N4 or inside that, where it may lie lower. Relaxations ran to 0.015 eV/Å, looser than the program's default, on 6 k-points with a Gaussian smearing of 0.25 eV. Each energy is a single point on 42 k-points, at a smearing of 0.15 eV, with a search for lower electronic states, extrapolated to no smearing. In those the program solves a few k-points and interpolates to the rest, which isn't its default, and the search's trials take a coarser mesh. The other cells' meshes are about as dense. The other methods are such single points on r²SCAN's lowest structures, scaled to their own volume of MoSi2: PBEsol (480 eV, lengths × 0.9978) and RPBE (480 eV, lengths × 1.0101). Neighbours are an element's atoms up to 1.25 times as far as its nearest. A segregation energy is a form's energy less that of the guest's lowest form in the perfect crystal, so a negative one means that the interface binds it. The perfect crystal's lowest form was also relaxed in r²SCAN in a cell of 432 sites. That changes its lowest energy by -0.15 eV in r²SCAN, -0.11 eV in PBEsol and -0.08 eV in RPBE, and the segregation energies count from there. Whether the guest would dissolve or precipitate isn't tested.", "known_errors": "In our tests on 6 cases at interfaces, twice the area moved the lowest segregation energy by 0.04 eV on average (8% of the mean size, and at most 0.11 eV), and the change in the work of separation by 0.07 eV on average (8% of the mean size, and at most 0.18 eV). Harder searches on other potentials found a form over 0.05 eV lower, in the bulk or at the interface, in none of 20 random cases, and on the faces in 4 of 20. None of those tests had a compound wire or SiO2. In MoSi2 and WSi2 a defect's energy can converge slowly with the cell's size. So a weak binding's sign may differ at a lower coverage. ", "lab_check": "Too few measurements could be compared to pass or fail our segregation energies at interfaces. Against the only one, a loosely measured enthalpy at Al's interface with Al₂O₃, r²SCAN bound the guest too weakly, by 57% of the measured size.", "clean_interface": {"method": "r²SCAN", "surface_cells_of_wire_and_partner": [3, 1], "angle_between_their_shortest_lattice_vectors_deg": 29.9, "wire_strain_percent": 0, "partner_principal_strains_percent": [3.1, 2.8], "wire_thickness_A": 13.6, "partner_thickness_A": 12.1, "wire_atoms_in_a_full_layer": 9, "wire_atoms_added_at_the_interface": 0, "wires_outer_layers": [{"atoms": 9, "spacing_from_the_partners_first_layer_A": 2.05}], "pairs_across_the_interface": {"Mo-N": {"shortest_A": 2.8}, "Mo-Si": {"shortest_A": 2.46, "within_3.18_A": {"pairs_per_nm2": 5.6, "mean_A": 2.51}}, "Si-N": {"shortest_A": 1.77, "within_2.18_A": {"pairs_per_nm2": 7.5, "mean_A": 1.89}}, "Si-Si": {"shortest_A": 2.51, "within_2.66_A": {"pairs_per_nm2": 7.5, "mean_A": 2.57}}}, "work_of_separation_J_m2": 2.25, "work_of_adhesion_against_a_perfect_face_J_m2": 2.25, "work_of_parting_one_layer_within_the_wire_J_m2": 3.57, "found_by": "learned potentials' searches over translations and the number of the wire's formula units, with the lowest forms relaxed in r²SCAN. The orientation and termination were chosen, and the interface was kept sharp."}, "in_the_perfect_crystal": [{"form": "in place of Si", "r²SCAN": {"site_without_the_guest": {"neighbours": "9 Si at a mean 2.88 Å and 5 Mo at a mean 2.60 Å", "Voronoi_volume_A3": 13.4}, "guest_to_neighbours_A": {"Mo": [2.54, 2.54, 2.54, 2.54, 2.64], "Si": [2.62, 2.72, 2.72, 2.72, 2.72, 3.22, 3.22, 3.22, 3.22]}, "guest_Voronoi_volume_A3": 13.6, "largest_move_of_the_host_A": 0.09, "guest_Bader_charge_e": -0.89}}], "at_the_interface": [{"form": "in place of Si, 1.2 Å from the plane", "such_places_per_nm2": 1.88, "r²SCAN": {"site_without_the_guest": {"neighbours": "5 Si at a mean 2.66 Å, 4 Mo at a mean 2.60 Å and 3 N at a mean 3.39 Å", "Voronoi_volume_A3": 15.1}, "guest_to_neighbours_A": {"Mo": [2.48, 2.49, 2.5, 2.56], "Si": [2.63, 2.82, 2.83, 2.98, 3.11, 3.18], "N": [3.16, 3.31, 3.53]}, "guest_Voronoi_volume_A3": 16.3, "largest_move_of_the_host_A": 0.69, "guest_Bader_charge_e": -0.85, "segregation_energy_eV": -2.04}}, {"form": "in place of Si, 1.2 Å from the plane (the roomiest site)", "such_places_per_nm2": 1.88, "r²SCAN": {"site_without_the_guest": {"neighbours": "5 Si at a mean 2.67 Å, 4 Mo at a mean 2.60 Å and 4 N at a mean 3.47 Å", "Voronoi_volume_A3": 15.3}, "guest_to_neighbours_A": {"Mo": [2.49, 2.5, 2.51, 2.7], "Si": [2.54, 2.72, 2.73, 2.8], "N": [3.28, 3.31, 3.41, 3.66]}, "guest_Voronoi_volume_A3": 16.0, "largest_move_of_the_host_A": 0.29, "guest_Bader_charge_e": -0.92, "segregation_energy_eV": -1.74}}, {"form": "in place of Si, 3.4 Å from the plane", "such_places_per_nm2": 1.88, "r²SCAN": {"site_without_the_guest": {"neighbours": "5 Mo at a mean 2.58 Å and 9 Si at a mean 2.88 Å", "Voronoi_volume_A3": 13.4}, "guest_to_neighbours_A": {"Mo": [2.42, 2.53, 2.54, 2.55, 2.61], "Si": [2.67, 2.71, 2.71, 2.74, 3.13, 3.2, 3.21, 3.21, 3.27]}, "guest_Voronoi_volume_A3": 13.9, "largest_move_of_the_host_A": 0.44, "guest_Bader_charge_e": -0.91, "segregation_energy_eV": -1.46}}, {"form": "in place of Si, 1.0 Å from the plane", "such_places_per_nm2": 1.88, "r²SCAN": {"site_without_the_guest": {"neighbours": "1 N at a mean 2.10 Å, 4 Mo at a mean 2.62 Å and 8 Si at a mean 2.82 Å", "Voronoi_volume_A3": 13.2}, "guest_off_that_site_A": 0.41, "guest_to_neighbours_A": {"Mo": [2.37, 2.4, 2.42, 2.53], "Si": [2.51, 2.93, 2.96, 3.06, 3.07, 3.12], "N": [2.72]}, "guest_Voronoi_volume_A3": 14.3, "largest_move_of_the_host_A": 0.56, "guest_Bader_charge_e": -0.86, "segregation_energy_eV": -1.45}}, {"form": "in place of Si, 3.3 Å from the plane", "such_places_per_nm2": 1.88, "r²SCAN": {"site_without_the_guest": {"neighbours": "5 Mo at a mean 2.61 Å and 9 Si at a mean 2.88 Å", "Voronoi_volume_A3": 13.7}, "guest_to_neighbours_A": {"Mo": [2.43, 2.52, 2.53, 2.54, 2.62], "Si": [2.68, 2.69, 2.71, 2.71, 3.06, 3.14, 3.18, 3.2, 3.23]}, "guest_Voronoi_volume_A3": 13.8, "largest_move_of_the_host_A": 0.46, "guest_Bader_charge_e": -0.9, "segregation_energy_eV": -1.41}}, {"form": "in place of Si, 3.3 Å from the plane", "such_places_per_nm2": 1.88, "r²SCAN": {"site_without_the_guest": {"neighbours": "5 Mo at a mean 2.61 Å and 6 Si at a mean 2.77 Å", "Voronoi_volume_A3": 14.0}, "guest_to_neighbours_A": {"Mo": [2.39, 2.52, 2.55, 2.58, 2.62], "Si": [2.65, 2.69, 2.73, 2.74, 3.18, 3.19, 3.22, 3.25]}, "guest_Voronoi_volume_A3": 14.0, "largest_move_of_the_host_A": 0.45, "guest_Bader_charge_e": -0.9, "segregation_energy_eV": -1.38}}, {"form": "in place of Si, 0.9 Å from the plane (the tightest site)", "such_places_per_nm2": 1.88, "r²SCAN": {"site_without_the_guest": {"neighbours": "1 N at a mean 1.91 Å, 5 Si at a mean 2.63 Å and 4 Mo at a mean 2.68 Å", "Voronoi_volume_A3": 12.8}, "guest_off_that_site_A": 0.54, "guest_to_neighbours_A": {"Mo": [2.41, 2.45, 2.45, 2.5], "Si": [2.46, 2.7, 2.71, 2.81, 2.82, 3.04, 3.07], "N": [2.6, 3.18]}, "guest_Voronoi_volume_A3": 13.1, "largest_move_of_the_host_A": 0.41, "guest_Bader_charge_e": -0.84, "segregation_energy_eV": -0.82}}], "lowest_form": {"segregation_energy_eV": {"r²SCAN": -2.04, "PBEsol": -1.81, "RPBE": -1.9}, "agreement": "The methods agree on the sign. In r²SCAN, PBEsol and RPBE the interface binds the guest. They span 0.23 eV, or 11% of the largest."}, "cohesion": {"method": "The cell is parted between its two materials by 13 Å of vacuum, with a dipole correction, and relaxed. The change in the work of separation is the guest's energy on the faces less that in its lowest form at the interface (Rice and Wang's measure), so a positive one strengthens it and a negative one embrittles it. This is ideal brittle parting, with no plasticity, and it matters only as far as the guest gathers there. r²SCAN relaxed 2 forms on the faces, all but one from the potential. The two materials stay joined at the cell's second interface.", "lab_check": "This sort missed its lab check, of the sign of a guest's effect on adhesion. With the guest in the lowest form that counted on either face, r²SCAN (in some cases r²SCAN+rVV10) had the right sign in 12 of 13 cases where it lowers a measured adhesion, and in 6 of 11 where it raises one (3 of 11 before we found values on oxides' faces unsound, and stopped counting them). With the guest kept on the wire's face those were 9 of 13 and 9 of 11. Most of the measurements are loose, and a bare face can be far more reactive than a real one.", "doubts": ["Some of these results are doubtful; see the notes after them."], "with_the_guest_on_the_face_of_the_wire": {"form": "1.2 Å beyond the outermost plane of the face of MoSi2, with one Si site left empty 1.8 Å away", "r²SCAN": {"site_without_the_guest": {"neighbours": "4 Si at a mean 2.61 Å and 4 Mo at a mean 2.61 Å"}, "guest_off_that_site_A": 1.76, "guest_to_neighbours_A": {"Si": [2.11], "Mo": [2.57, 2.58]}, "largest_move_of_the_host_A": 0.29, "guest_Bader_charge_e": -1.21, "change_in_work_function_eV": 0.45, "segregation_energy_eV": -2.57}, "change_in_work_of_separation_eV_per_guest": {"r²SCAN": -0.52, "PBEsol": -0.12, "RPBE": -0.57}, "at_this_coverage": {"r²SCAN": {"J_m2": -0.16, "percent_of_the_clean_work": -7.0}}, "agreement": "The methods agree on the sign. In r²SCAN, PBEsol and RPBE it lowers the work of this parting, which may not be the easiest. They span 0.45 eV, or 79% of the largest."}, "with_the_guest_on_the_face_of_the_other_material": "No form there counted, so there's no value, though that parting may be the easier one.", "notes_on_the_results": {"doubts": ["So its faces are metastable, and the value of a guest that disturbs them is unsure by up to about 0.3 eV."]}}, "structure": {"about": "The lowest form at the interface, relaxed in r²SCAN, in Å, from the guest outwards. The interface is normal to z.", "cell": [[6.765, 3.918, 0.0], [-6.787, 3.918, 0.0], [-1.081, -1.004, 25.682]], "atoms": "S 0.00 0.00 0.00; Mo -1.05 -0.62 -2.16; Mo -2.18 1.20 -0.08; Mo -0.03 -2.50 0.09; Mo 2.25 1.22 -0.09; Si 1.19 0.67 -2.25; Si -0.14 2.75 0.59; Si -2.38 -1.49 0.36; Si 2.64 -1.22 0.64; Si 1.18 -1.96 -2.11; N -1.83 -1.45 2.13; Si -1.09 2.00 -2.23; N 0.07 2.37 2.30; Si -2.51 0.24 2.20; Si 1.80 2.05 2.23; N 2.28 -1.29 2.36; Si 1.27 -2.68 2.30; Si -3.36 0.67 -2.16; Mo 1.15 3.29 -2.19; Mo 3.45 -0.65 -2.26; N -2.06 0.97 3.70; Si 0.01 0.02 -4.43; Si -1.03 2.40 3.63; Si 3.41 1.96 -2.17; Si -4.49 -0.04 0.22; N 2.25 1.27 3.70; Si -1.42 -2.42 3.56; Si 4.56 -0.05 -0.05; N 0.31 -2.66 3.73; Si 2.92 -0.35 3.64; N -4.34 -0.13 2.18; Mo 0.02 -2.57 -4.45; Mo -2.24 1.32 -4.45; Si -2.24 -1.27 -4.46; Si 2.29 -1.28 -4.46; Si 0.03 2.65 -4.44; Mo 2.28 1.34 -4.47; N -1.86 -1.56 5.04; N -0.04 2.35 5.08; Si -2.58 0.06 5.09; N 2.42 -1.19 5.10; Si 1.72 2.16 5.09; N 4.67 -0.13 3.49; Si 1.39 -2.63 5.11; Si 5.71 0.68 -2.16; Si -4.51 0.02 -4.41; Si 4.53 0.02 -4.44; N -4.34 -0.13 5.05; Mo -1.13 -0.61 -6.69; Si 1.14 0.70 -6.73; N -2.05 0.90 6.53; Si -1.03 2.35 6.52; N 2.21 1.30 6.53; Si -1.35 -2.43 6.49; N 0.41 -2.61 6.55; Si -1.14 2.00 -6.69; Si 1.12 -1.92 -6.72; Si 2.94 -0.32 6.51; Mo 3.39 -0.61 -6.69; Mo 1.11 3.31 -6.67; Si -3.38 0.70 -6.72; Si 3.38 2.00 -6.71; N 4.70 -0.14 6.49; N -0.03 2.33 7.95; N -1.81 -1.57 7.94; Si -2.55 0.05 7.96; N 2.44 -1.18 7.95; Si 1.74 2.16 7.97; Si 1.42 -2.63 7.99; Si 5.65 0.70 -6.74; Si -0.05 0.05 -8.99; N -4.31 -0.14 7.99; Mo 2.23 1.35 -8.91; Mo -0.02 -2.56 -8.93; Mo -2.29 1.38 -8.90; Si -0.05 2.66 -8.93; Si 2.24 -1.24 -8.99; Si -2.28 -1.26 -8.98; N -2.03 0.91 9.38; Si -0.99 2.35 9.40; N 2.26 1.28 9.39; Si -1.32 -2.44 9.38; N 0.44 -2.63 9.44; Si 2.97 -0.34 9.37; Si -4.54 0.05 -8.94; Si 4.48 0.06 -9.07; N 4.74 -0.14 9.43; N -1.82 -1.52 10.77; N 0.07 2.35 10.79; N 2.48 -1.26 10.76; Si -2.54 0.09 10.84; Si 1.07 0.79 -11.12; Si 1.82 2.14 10.85; Mo -1.15 -0.59 -11.13; Si 1.43 -2.67 10.91; Mo 1.06 3.35 -11.05; Si -3.37 0.72 -11.09; Mo 3.33 -0.52 -11.26; N -4.29 -0.15 10.97; Si 1.27 -1.97 -11.57; Si -1.18 1.90 -11.79; N -1.99 1.05 12.15; Si 3.14 2.16 -11.76; N 2.36 1.17 12.17; Si -0.84 2.37 12.27; Si -1.40 -2.31 12.26; Si 3.01 -0.45 12.19; N 0.38 -2.55 12.32; Si 5.69 0.73 -11.39; N 4.77 -0.14 12.27"}, "run_times": ["relaxations with the learned potential PET-MAD, which propose the guest's sites, 3 runs (81 to 110 atoms): 40 to 307 s each on 16 vCPUs (AMD EPYC, Intel Xeon).", "r²SCAN relaxation, 18 runs (81 to 110 atoms): 43 to 379 s each on 8 vCPUs (AMD EPYC, AMD EPYC 9755, Intel Xeon).", "r²SCAN single point, with a search for lower electronic states, in the DFT code, 15 runs (81 to 110 atoms): 231 to 1,592 s each on 8 vCPUs (AMD EPYC, AMD EPYC 9755).", "PBEsol stresses of the perfect crystal, for its lattice, in the DFT code (3 atoms): 20 s on 16 vCPUs (AMD EPYC).", "PBEsol single point, with a search for lower electronic states, in the DFT code, 9 runs (81 to 110 atoms): 78 to 779 s each on 8 vCPUs (AMD EPYC, AMD EPYC 9755, Intel Xeon).", "RPBE stresses of the perfect crystal, for its lattice, in the DFT code (3 atoms): 19 s on 16 vCPUs (AMD EPYC).", "RPBE single point, with a search for lower electronic states, in the DFT code, 9 runs (81 to 110 atoms): 99 to 976 s each on 8 vCPUs (AMD EPYC, AMD EPYC 9755, Intel Xeon).", "rev-vdW-DF2 stresses of the perfect crystal, for its lattice, in the DFT code (3 atoms): 36 s on 16 vCPUs (Intel Xeon).", "rev-vdW-DF2 single point, with a search for lower electronic states, in the DFT code, 2 runs (81 atoms): 99 to 112 s each on 8 vCPUs (AMD EPYC).", "r²SCAN relaxation (432 atoms): 24 s on one H100.", "r²SCAN single point, with a search for lower electronic states, in the DFT code, 2 runs (432 atoms): 57 to 69 s each on one H100.", "PBEsol single point, with a search for lower electronic states, in the DFT code, 2 runs (432 atoms): 21 to 35 s each on one H100.", "RPBE single point, with a search for lower electronic states, in the DFT code, 2 runs (432 atoms): 19 to 32 s each on one H100.", "rev-vdW-DF2 single point, with a search for lower electronic states, in the DFT code, 2 runs (432 atoms): 23 to 34 s each on one H100."]}